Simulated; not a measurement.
{"property": "core-level binding energies and their shifts (XPS)", "surface": "bare β-Ga₂O₃(010)", "species": "HCOOH (formic acid), adsorbed whole. 1 of its O is bonded to 2 Ga of the surface; its C is bonded to 1 O of the surface. It donates 1 hydrogen bond. Within the slab 2 Ga–O bonds opened and 2 Ga–O bonds formed.", "structure_from": "r²SCAN+rVV10 in our DFT code relaxed it, after a search with a learned potential. It's the lowest structure found in which the adsorbate stays whole, but the search also met a lower product of a reaction. In that functional it lies at -2.19 eV from the clean slab and the free adsorbate.", "series": ["Core levels after adsorption of HCOOH on bare oxides, changing the oxide", "Core levels after adsorption of HCOOH on β-Ga₂O₃(010), changing how the surface is ended"], "slab": "The slab was cut from the bulk crystal, with 6 planes, of which the lowest 2 are held. Its back is bare and relaxed. Here its cell has 48 Ga, 74 O, C and 2 H in all, on 1.37 nm², which makes 0.73 of the added species per nm². The clean face is metastable, as a rearranged form of a slab of 120 atoms lies about 1.2 eV lower in r²SCAN+rVV10.", "definition": "A binding energy is the energy that takes one electron out of that atom's core shell, with the other electrons relaxed and the nuclei held, as in the main line of an X-ray photoelectron spectrum (XPS). It counts from the clean face's vacuum level, with the substrate's own lines held where they are on the clean face, as spectra are aligned in practice. A measured spectrum counts from the sample's Fermi level, and so lies several eV lower, so it's the distances between the lines here, the substrate's included, that compare with one. A shift is this line less the other, so that a positive one is a higher binding energy. Its initial-state part is the change in the depth of the shell's Kohn–Sham level without a hole, and its final-state part is the rest, which is negative where the hole is better screened. Satellites, multiplets and vibrations are left out.", "method": "Plane-wave PAW DFT in VASP 6.6.1, in r²SCAN, HSE06 and PBEsol, all on that one structure, with a cutoff of 450 eV, real-space projectors, Gaussian smearing of 0.05 eV, the Γ point, and the Coulomb kernel cut off across the vacuum. The PAW files are Ga_d, O, C and H. Each energy is the difference of two self-consistent total energies, with and without the hole (ΔSCF). The hole is spherical and has no spin, and the rest of the core is frozen. The runs have no spin. The electron leaves the slab. Our own classical correction turns the thin slab, with a hole in every cell, into a thick solid with one hole. It treats the hole as a charge in a layered dielectric (after Komsa and Pasquarello, Phys. Rev. Lett. 110, 095505, 2013), whose permittivity is the slab's own answer to a field in r²SCAN. With a hole the bands' fillings are held, with few or no empty bands, so VASP's warnings of too few bands and of their order are expected. The energy is minimised until a step gains under 3 meV, or for at most 16 steps (twice, if those still gain over 30), in PBEsol from the ground state's orbitals, and then in each other functional from the last one's. That aims at the state which grows out of the ground state, though where the hole pulls an empty level down, electrons can drift into it. Charges are Bader's, from critic2, and count the hole's own. They're only a rough guide to a shift, since a hole makes its atom's basin swell, and the border between two atoms of one element moves easily. So a species' gain of Bader electrons overstates what the hole draws from the slab, most of all where its atom is bonded to the surface. A bond here is a distance within about 0.4 Å of the sum of two covalent radii.", "scale": "The calculation gives only differences, so each functional is made to match one measured line of each element, which no shift depends on: O 1s at 539.9 eV in H2O gas (as given by Ozaki et al., 2016); C 1s at 290.84 eV in CH4 gas (as given by Wang and Chong, 2025); Ga 2p3/2 at 1116.4 eV from the Fermi level in gallium (as given by the X-Ray Data Booklet), with HSE06 made to match r²SCAN on GaMe3 gas instead. ", "known_errors": "Our lab check was on OH, water and small molecules on oxides, half of them on TiO₂. r²SCAN missed 14 measured shifts between two lines of one element in one sample by 0.30 eV on average, or 11% of their mean size (HSE06 by 0.31 eV and PBEsol by 0.29 eV), and by 1.1 at most, and had the right sign in 14 of the 14 of 0.2 eV or more. It missed 4 distances between lines of unlike elements by 0.34 eV on average, or 0.16% (HSE06 by 0.26 eV and PBEsol by 0.53 eV), and by 0.5 at most. That met our own marks. It had no case like this one, with such a species on this sort of substrate, so these values' errors may be larger. The scale of Ga is set in a metallic crystal, and carries over to other materials less well. On such scales r²SCAN's binding energies of gases were off from measurements by -0.1 to +0.1 eV for Sn, -1.2 to -0.3 eV for Ti, -1.1 to -0.3 eV for Cr, +0.3 to +0.4 eV for Fe and +0.2 to +0.9 eV for Co (at most 0.3%), and no other element was tested. A distance between such a line and another element's has that error too, and shifts between like compounds should be surer. On the molecules by which we chose the PAW files, r²SCAN's shifts differed on average from those of all-electron PySCF, whose whole core relaxes, by 0.03 eV for O (2%; 8 molecules; 0.05 eV in the final-state part alone), 0.05 eV for C (1%; 10 molecules; 0.03 eV in the final-state part alone) and 0.04 eV for Ga (2%; 4 molecules; 0.29 eV in the final-state part alone). In tests on a few insulators and semiconductors, a line moved by 0.03 eV on average and 0.16 at most with the holes twice as far apart, at the same coverage (21 holes, in PBEsol); by 0.03 eV on average and 0.10 at most with a thicker slab (9 holes, in PBEsol); by 0.01 eV on average and 0.08 at most with a finer k-mesh (15 holes, in PBEsol); by 0.03 eV on average and 0.13 at most with a cutoff of 600 eV and exact projectors (9 holes, in r²SCAN). Between our thin slabs of one compound, the distance of the substrate's own lines from each other varies by up to about 0.4 eV (0.7 in SrTiO₃). No shift of a surface species from a free molecule was checked against measurements, and such a one also has the error of the face's vacuum level. The lines are for this coverage, and include the field of the species in the other cells. In three PBEsol tests outside metals, a quarter of the coverage moved a line by 0.14 to 0.37 eV, or 14 to 27% of the species' change to the vacuum level. A line also depends on its structure: bonds 0.02 Å shorter moved one molecule's Hf 4f by 0.22 eV.", "not_calculated": "The lines of 1 further sort of atom in or beside the species.", "substrate": {"about": "Its own lines are of a hole on one atom near the clean slab's middle, which is only 4 Å under its outermost atoms, moved by their initial-state shifts to the mean of that element's atoms there.", "binding_energy_eV": {"Ga 2p3/2": {"r²SCAN": 1123.11, "HSE06": 1123.21, "PBEsol": 1122.89}, "O 1s": {"r²SCAN": 536.34, "HSE06": 536.29, "PBEsol": 536.42}}, "standard_deviation_of_those_atoms'_levels_in_r²SCAN_eV": {"Ga": 0.11, "O": 0.21}, "electronic_permittivity_in_the_slab's_middle_in_r²SCAN": 3.9, "change_of_the_vacuum_level_from_the_clean_face's_in_r²SCAN_eV": 0.05}, "lines": [{"line": "O 1s", "atom": "O1", "which_is": "O in HCOOH, bonded to C, and to 2 Ga of the surface", "atoms_like_it_with_itself": 1, "bond_lengths_ang": {"C": [1.41], "surface Ga": [1.86, 2.26]}, "height_over_the_clean_face's_outermost_heavy_atom_ang": 0.1, "binding_energy_eV": {"r²SCAN": 537.44, "HSE06": 537.41, "PBEsol": 537.52}, "shifts": [{"from": "the substrate's own line", "eV": {"r²SCAN": 1.1, "HSE06": 1.12, "PBEsol": 1.1}, "initial-state_part_in_r²SCAN_eV": 0.72, "final-state_part_in_r²SCAN_eV": 0.38}, {"from": "free HCOOH's O bonded to C", "eV": {"HSE06": -1.46}, "initial-state_part_in_r²SCAN_eV": 1.07, "final-state_part_in_r²SCAN_eV": -2.51}], "in_r²SCAN": {"bader_charge_without_and_with_the_hole_e": [-1.23, -0.74], "species'_gain_of_bader_electrons_with_the_hole": 0.39, "correction_for_the_hole's_images_already_included_eV": 2.2}}, {"line": "C 1s", "atom": "C2", "which_is": "C in HCOOH, bonded to H and 2 O, and to O of the surface", "atoms_like_it_with_itself": 1, "bond_lengths_ang": {"H": [1.1], "O": [1.34, 1.41], "surface O": [1.46]}, "height_over_the_clean_face's_outermost_heavy_atom_ang": 1.3, "binding_energy_eV": {"r²SCAN": 294.78, "HSE06": 294.9, "PBEsol": 294.65}, "shifts": [{"from": "free HCOOH's C bonded to H and 2 O", "eV": {"r²SCAN": -0.95, "HSE06": -1.01, "PBEsol": -0.94}, "initial-state_part_in_r²SCAN_eV": 1.25, "final-state_part_in_r²SCAN_eV": -2.2}], "in_r²SCAN": {"bader_charge_without_and_with_the_hole_e": [1.65, 0.46], "species'_gain_of_bader_electrons_with_the_hole": 0.68, "correction_for_the_hole's_images_already_included_eV": 2.33}}, {"line": "O 1s", "atom": "O3", "which_is": "O in HCOOH, bonded to H and C", "atoms_like_it_with_itself": 1, "bond_lengths_ang": {"H": [1.01], "C": [1.34]}, "hydrogen_bonds": ["donated to O, 1.55 Å from the H"], "height_over_the_clean_face's_outermost_heavy_atom_ang": 1.9, "binding_energy_eV": {"r²SCAN": 537.8, "HSE06": 537.77, "PBEsol": 537.81}, "shifts": [{"from": "the substrate's own line", "eV": {"r²SCAN": 1.46, "HSE06": 1.48, "PBEsol": 1.39}, "initial-state_part_in_r²SCAN_eV": 0.08, "final-state_part_in_r²SCAN_eV": 1.38}, {"from": "free HCOOH's O bonded to H and C", "eV": {"r²SCAN": -2.96, "HSE06": -2.98, "PBEsol": -2.95}, "initial-state_part_in_r²SCAN_eV": -1.18, "final-state_part_in_r²SCAN_eV": -1.78}], "in_r²SCAN": {"bader_charge_without_and_with_the_hole_e": [-1.25, -0.74], "species'_gain_of_bader_electrons_with_the_hole": 0.31, "correction_for_the_hole's_images_already_included_eV": 2.38}}, {"line": "Ga 2p3/2", "atom": "Ga4", "which_is": "surface Ga bonded to 5 O, and to O of the species", "atoms_like_it_with_itself": 1, "bond_lengths_ang": {"O": [1.9, 1.9, 1.94, 1.97, 2.13], "species O": [2.26]}, "height_over_the_clean_face's_outermost_heavy_atom_ang": -1.6, "binding_energy_eV": {"r²SCAN": 1123.17, "HSE06": 1123.28, "PBEsol": 1122.95}, "shifts": [{"from": "the substrate's own line", "eV": {"r²SCAN": 0.06, "HSE06": 0.07, "PBEsol": 0.06}, "initial-state_part_in_r²SCAN_eV": -0.03, "final-state_part_in_r²SCAN_eV": 0.09}], "in_r²SCAN": {"bader_charge_without_and_with_the_hole_e": [1.98, 2.37], "correction_for_the_hole's_images_already_included_eV": 2.05}}, {"line": "O 1s", "atom": "O5", "which_is": "surface O bonded to 2 Ga, and to C of the species", "atoms_like_it_with_itself": 1, "bond_lengths_ang": {"Ga": [1.92, 1.99], "species C": [1.46]}, "height_over_the_clean_face's_outermost_heavy_atom_ang": 0.9, "binding_energy_eV": {"r²SCAN": 537.71, "HSE06": 537.71, "PBEsol": 537.81}, "shifts": [{"from": "the substrate's own line", "eV": {"r²SCAN": 1.37, "HSE06": 1.41, "PBEsol": 1.38}, "initial-state_part_in_r²SCAN_eV": 1.1, "final-state_part_in_r²SCAN_eV": 0.27}], "in_r²SCAN": {"bader_charge_without_and_with_the_hole_e": [-1.17, -0.71], "correction_for_the_hole's_images_already_included_eV": 2.25}}, {"line": "Ga 2p3/2", "atom": "Ga6", "which_is": "surface Ga bonded to 3 O, and to O of the species", "atoms_like_it_with_itself": 1, "bond_lengths_ang": {"O": [1.77, 1.87, 1.94], "species O": [1.86]}, "height_over_the_clean_face's_outermost_heavy_atom_ang": -0.4, "binding_energy_eV": {"r²SCAN": 1123.36, "HSE06": 1123.46, "PBEsol": 1123.17}, "shifts": [{"from": "the substrate's own line", "eV": {"r²SCAN": 0.25, "HSE06": 0.25, "PBEsol": 0.28}, "initial-state_part_in_r²SCAN_eV": 0.22, "final-state_part_in_r²SCAN_eV": 0.03}], "in_r²SCAN": {"bader_charge_without_and_with_the_hole_e": [1.88, 2.25], "correction_for_the_hole's_images_already_included_eV": 2.11}}, {"line": "Ga 2p3/2", "atom": "Ga7", "which_is": "surface Ga bonded to 4 O", "atoms_like_it_with_itself": 2, "bond_lengths_ang": {"O": [1.76, 1.85, 1.92, 1.94]}, "height_over_the_clean_face's_outermost_heavy_atom_ang": 0.0, "binding_energy_eV": {"r²SCAN": 1123.18, "HSE06": 1123.28, "PBEsol": 1123.0}, "shifts": [{"from": "the substrate's own line", "eV": {"r²SCAN": 0.08, "HSE06": 0.06, "PBEsol": 0.11}, "initial-state_part_in_r²SCAN_eV": 0.01, "final-state_part_in_r²SCAN_eV": 0.07}], "in_r²SCAN": {"bader_charge_without_and_with_the_hole_e": [1.88, 2.26], "correction_for_the_hole's_images_already_included_eV": 2.16}}], "agreement_of_the_functionals": {"shifts_whose_sign_they_agree_on": 7, "shifts_whose_sign_they_disagree_on": 0, "other_shifts_within_0.1_eV_of_zero_in_one_or_more": 2, "their_mean_span": "0.04 eV, or 4% of the shifts' mean size"}, "clean_face's_top_atoms'_binding_energies_in_r²SCAN_eV": ["O bonded to 2 Ga, 0.0 Å deep: 535.48", "Ga bonded to 3 O, 0.4 Å deep: 1123.61", "O bonded to 3 Ga, 0.0 Å deep: 536.66", "Ga bonded to 4 O, 0.4 Å deep: 1123.31", "Ga bonded to 6 O, 1.5 Å deep: 1123.10", "O bonded to 4 Ga, 1.7 Å deep: 536.50", "Ga bonded to 4 O, 1.5 Å deep: 1122.93", "O bonded to 3 Ga, 1.7 Å deep: 536.18"], "structure": {"about": "In Å, with z along the outward normal. The atoms with lines are numbered, and the rest of the species and the slab's nearest atoms follow.", "cell_ang": [[11.595, 0.0, 0.0], [-2.913, 11.854, 0.0], [0.0, 0.0, 20.0]], "atoms": ["O1 0.00 0.00 0.00", "C2 0.00 -0.73 1.20", "O3 -1.16 -0.69 1.87", "Ga4 -1.49 -0.43 -1.65", "O5 0.32 -2.11 0.83", "Ga6 0.17 1.80 -0.44", "Ga7 2.01 -2.10 -0.07", "H -1.88 -0.53 1.18", "H 0.83 -0.40 1.84", "O -2.65 -0.34 -0.15", "O 3.07 -0.69 -0.01", "O 0.13 3.53 -0.04", "O 1.43 -2.45 -1.78", "O 1.46 1.63 -1.78", "O -1.21 -2.31 -1.68", "O -2.68 -0.44 -3.18", "O -1.26 1.53 -1.72", "O 2.81 -3.87 -0.06", "Ga -1.00 -3.29 -0.09", "O -0.03 -0.26 -3.19", "O 0.26 -4.63 -0.23", "Ga 1.65 -4.33 -1.70", "Ga 0.23 1.70 -3.31", "Ga -4.27 -0.94 -0.45", "Ga 0.18 4.55 -1.52", "Ga -1.45 -0.45 -4.64", "Ga 4.18 -0.51 -1.46", "O 4.60 -2.45 -1.70", "Ga 4.55 -3.84 -0.51", "Ga 2.99 2.63 -1.53", "O 0.09 3.61 -3.14", "Ga -2.80 2.61 -1.54", "Ga 1.52 -1.31 -3.21"]}, "run_times": ["the ground state of a slab in VASP, in PBEsol and then r²SCAN and then HSE06, with its answer to a field (125 atoms): 2,132 s on 16 vCPUs (AMD EPYC).", "a core hole of a slab in VASP, in PBEsol and then r²SCAN and then HSE06, 7 runs (125 atoms): 1,362 to 2,603 s each on 16 vCPUs (AMD EPYC, Intel Xeon)."]}